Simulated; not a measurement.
{"formula": "CaCoRhAs2", "space_group": "I-4m2", "property": "altermagnetism and spin splitting", "method": {"name": "r²SCAN", "program": "dft", "known_error": "Its classing of a given order agreed with a second analysis for all 137 antiferromagnets in our tests, so it is as sure as the calculated order and structure."}, "notes": ["In the calculated order, spins are opposed in all of the Co–Co pairs at 4.09 Å and in none at 5.79 Å. The real crystal's pattern can be another.", "The remaining notes are on the crystal's structure and ground state.", "r²SCAN puts the magnetic metals Cr, Fe and Co too low in energy beside many of their compounds, so one that has been made can seem unstable, most of all where that element is among its competing phases.", "r²SCAN can give a metal moments that are too large, or that the real one lacks, and can choose the wrong order."], "caution": "The crystal's structure or ground state is in some doubt; see the notes after the results.", "structure": {"cell": {"a": 4.095, "c": 10.368}, "sites": [["Ca", "2a", 0, 0, 0], ["Co", "2c", 0, 0.5, 0.25], ["Rh", "2d", 0, 0.5, 0.75], ["As", "4e", 0, 0, 0.371]], "relaxed_in": "r²SCAN", "starting_structure": "a calculated one from the Alexandria database"}, "values": {"is_altermagnet": false, "largest_spin_moment_within_a_sphere_μB": 1.43}, "ground_state": {"method": "r²SCAN", "program": "dft", "energy_above_hull_meV_per_atom": 37, "magnetic_order": "antiferromagnetic"}, "notes_on_the_results": {"notes": ["It isn't an altermagnet, since a translation takes one spin's atoms to the other's, which makes the two spins' bands the same at every k-point. None of the orders that were searched is one.", "The remaining notes are on the crystal's structure and ground state.", "Against the structure on which the magnetic orders were first compared, the lowest one's relaxation strains the crystal by up to 1.6%."]}}